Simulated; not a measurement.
{"formula": "Ba2HfTiO6", "space_group": "P4mm", "property": "lattice thermal conductivity", "of": {"temperature_K": 600}, "method": {"name": "the phonons' Boltzmann equation with three-phonon, four-phonon and isotope scattering, and wave-like tunnelling between branches, on forces from r²SCAN", "program": "The DFT code, phono3py 4.13 and FourPhonon 1.3, with our own scripts for the force constants", "known_error": "In our test of r²SCAN near 300 K on 7 crystals with such strongly damped phonons, it was typically a factor of 1.4 from the measured value, and mostly too low."}, "notes": ["Hf and Ti are ordered here on sites with like surroundings, over which a real sample may mix them at random. The conductivity is the ordered model's. Scattering by disorder is left out, so the disordered alloy's may be several times lower, above all where it mixes unlike masses.", "The conductivity is a mean over directions, for the perfect lattice as it is at 0 K, whether or not that survives to this temperature.", "The force constants were fitted to the forces in 128 randomly displaced supercells, with Born charges found by perturbation theory with r²SCAN.", "The strongest bonds set the cubic forces' share, which says little of a loosely held atom.", "The carriers' medians are weighted by the heat that each mode carries, and that of the free path needn't be the product of the other two. These medians follow whichever modes still carry the heat, so more scattering can raise them.", "Branches are counted from the lowest at each wavevector.", "The phonons' mesh has 891 wavevectors, and a listed mode's share of the heat is that of all its equivalent wavevectors together. The modes nearest Γ also stand for the longer waves that the mesh misses, so their shares, and those of the lowest frequencies, depend on the mesh.", "Tunnelling between branches is in the conductivity, and is left out of the shares of the heat and of the medians.", "Wavevectors q are in the reciprocal axes of the conventional cell.", "The values leave out spin–orbit coupling.", "The remaining notes are on the crystal's structure and ground state.", "The gap in r²SCAN is typically 20 to 30% too narrow, by our tests."], "caution": "Some of these results are doubtful; see the notes after them.", "values": {"conductivity_W_per_m_K": 3.4, "conductivity_by_axis_W_per_m_K": {"a": 3.5, "b": 3.5, "c": 3.3}, "isotopically_pure_conductivity_W_per_m_K": 3.4, "conductivity_in_100_nm_grains_W_per_m_K": 2.9, "conductivity_by_axis_within_one_100_nm_grain_W_per_m_K": {"a": 2.9, "b": 2.9, "c": 2.8}, "frequency_below_which_heat_is_carried_in_100_nm_grains_cm-1": {"50%": 103, "90%": 341}, "percent_of_heat_by_the_lowest_three_branches_in_100_nm_grains": 48, "lattice_thermal_diffusivity_mm2_per_s": 1.2, "isochoric_heat_capacity_MJ_per_m3_K": 2.84, "heat_carriers": {"median_free_path_nm": 7.9, "median_speed_km_per_s": 2.9, "median_lifetime_ps": 3.1, "percent_of_heat_capacity_that_carries_half_the_heat": 1.3}, "frequency_below_which_heat_is_carried_cm-1": {"50%": 77, "90%": 313}, "percent_of_heat_by_frequency_cm-1": {"0 to 50": 29, "50 to 100": 30, "100 to 150": 13, "150 to 200": 8, "200 to 250": 6, "250 to 300": 4, "300 to 350": 3, "350 to 400": 3, "over 400": 4}, "percent_of_heat_by_branch": {"1": 16, "2": 20, "3": 22, "4": 2, "5": 1, "6": 2, "7 to 30": 37}, "modes_that_carry_the_most_heat": [{"branch": 3, "at": "q = (1/9, 0, 0)", "equivalent_wavevectors": 4, "frequency_cm-1": 42, "speed_km_per_s": 6.3, "lifetime_ps": 19, "percent_of_heat": 6.1}, {"branch": 3, "at": "q = (1/9, 0, 1/11)", "equivalent_wavevectors": 8, "frequency_cm-1": 59, "speed_km_per_s": 5.8, "lifetime_ps": 9.6, "percent_of_heat": 4.9}, {"branch": 2, "at": "q = (1/9, 0, 0)", "equivalent_wavevectors": 4, "frequency_cm-1": 24, "speed_km_per_s": 3.6, "lifetime_ps": 31, "percent_of_heat": 3.4}, {"branch": 3, "at": "q = (0, 0, 1/11)", "equivalent_wavevectors": 2, "frequency_cm-1": 42, "speed_km_per_s": 5.5, "lifetime_ps": 16, "percent_of_heat": 2.2}, {"branch": 3, "at": "q = (1/9, 1/9, 1/11)", "equivalent_wavevectors": 8, "frequency_cm-1": 70, "speed_km_per_s": 5.4, "lifetime_ps": 5.5, "percent_of_heat": 2.1}, {"branch": 2, "at": "q = (1/9, 1/9, 1/11)", "equivalent_wavevectors": 8, "frequency_cm-1": 43, "speed_km_per_s": 3.3, "lifetime_ps": 14, "percent_of_heat": 2.0}, {"branch": 2, "at": "q = (1/9, 1/9, 0)", "equivalent_wavevectors": 4, "frequency_cm-1": 34, "speed_km_per_s": 3.5, "lifetime_ps": 23, "percent_of_heat": 2.0}, {"branch": 2, "at": "q = (1/9, 0, 1/11)", "equivalent_wavevectors": 8, "frequency_cm-1": 35, "speed_km_per_s": 3.3, "lifetime_ps": 12, "percent_of_heat": 1.9}], "heat_capacity_weighted_anharmonic_linewidth_percent_of_frequency": 4.5, "cubic_forces_at_classical_thermal_displacements_percent_of_harmonic": 19, "four_phonon_percent_of_heat_carrying_phonons_scattering": 13, "tunnelling_percent_of_conductivity": 16}, "structure": {"cell": {"a": 5.75, "c": 4.173}, "sites": [["Ba", "2c", 0.5, 0, 0], ["Hf", "1a", 0, 0, 0.4912], ["Ti", "1b", 0.5, 0.5, 0.529], ["O", "1a", 0, 0, 0.9874], ["O", "1b", 0.5, 0.5, 0.9613], ["O", "4d", 0.257, 0.257, 0.4826]], "relaxed_in": "r²SCAN", "starting_structure": "a calculated one, made by putting other elements into a structure from the Materials Project or the Crystallography Open Database and relaxing it with the learned potential PET-OMat"}, "ground_state": {"method": "r²SCAN", "program": "dft", "energy_above_hull_meV_per_atom": 2, "magnetic_order": "none"}, "notes_on_the_results": {"notes": ["The conductivity would be 13% higher without four-phonon scattering, and unchanged in the relaxation-time approximation.", "Our own correction for the longest sound waves, which phono3py's mesh samples poorly, gives 11% of the conductivity.", "The grains' walls are taken to scatter every phonon. The conductivity in grains includes 0.55 W/(m K) of tunnelling, which was calculated again with the walls' scattering added to the modes' widths. The values by axis within one grain include tunnelling.", "Tunnelling isn't calculated again for the mean values without four-phonon scattering and with one isotope of each element, but is held at 0.55 W/(m K).", "By the fitted force constants, the lowest optical mode at Γ is 93 cm⁻¹, moving the atoms mostly along c, with 100% of its kinetic energy on Ba; and the lowest mode of the waves that double the cell, at X, is 78 cm⁻¹, moving the atoms mostly perpendicular to c, with 59% of its kinetic energy on Ba and 35% on Hf. A mode can be low because its atoms are heavy, so these shares needn't show which atom is held most loosely.", "At 600 K its phonons are strongly damped. Heat then also shifts their frequencies, which is left out, and can change the value by a third or more.", "A separate calculation of its harmonic spectrum, by frozen waves, found no imaginary mode at its own wavevectors."]}, "run_times": {"this_property": ["Drawing of randomly displaced supercells: 2 s on 4 vCPUs (AMD EPYC).", "r²SCAN single point, 110 runs: from 10 s (30 atoms, 9 k-points) to 28 s (40 atoms, 12 k-points) on 4 vCPUs (AMD EPYC), summing to 33 min.", "r²SCAN single point, 22 runs (50 atoms): from 5 s (2×2×2 k-mesh) to 14 s (9 k-points) on 16 vCPUs (AMD EPYC), summing to 3.9 min.", "r²SCAN DFPT permittivity and Born charges with their ground state (10 atoms, 175 k-points, further k-points of its own for the field's response): 14 s on 16 vCPUs (AMD EPYC).", "phono3py and FourPhonon, phonon Boltzmann transport with three-phonon scattering and randomly sampled four-phonon processes, after a fit of force constants to given forces (10 atoms, 891 three-phonon q-points): 2.4 min on 16 vCPUs (AMD EPYC).", "Together these used 3.9 vCPU-hours."]}}